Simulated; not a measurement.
{"formula": "BaPtAs2", "space_group": "Cm", "property": "electric field gradients and quadrupole couplings", "method": {"name": "r²SCAN+rVV10", "program": "dft", "known_error": "In our tests on 74 crystals, 83 quadrupole couplings of various elements lay typically 10% from the measured ones, and within 25% four times in five, though small ones can be far off."}, "notes": ["The gradients are for atoms at rest. Vzz is the tensor's principal value of largest size. A coupling is the size of eQVzz/h, for the isotope's tabulated quadrupole moment Q (Stone, IAEA, INDC(NDS)-0833, 2021). A site's number counts its element's sites in the structure's order.", "Spin–orbit coupling is left out, which can move the gradients at and beside Pt. In our tests it moved some heavy elements' by next to nothing, and Bi's in Bi₂Se₃ by over half."], "caution": "Some of these results are doubtful; see the notes after them.", "values": {"sites": {"Ba": {"Vzz_1e21_V_per_m2": 13.5, "asymmetry": 0.44, "isotope": "137Ba", "quadrupole_coupling_size_MHz": 77.1, "highest_NQR_line_MHz": 39.8}, "Pt": {"Vzz_1e21_V_per_m2": null}, "As1": {"Vzz_1e21_V_per_m2": 20.6, "asymmetry": 0.25, "Vzz_axis": "towards a neighbouring As", "isotope": "75As", "quadrupole_coupling_size_MHz": 155, "highest_NQR_line_MHz": 78.3}, "As2": {"Vzz_1e21_V_per_m2": 14.5, "asymmetry": 0.55, "Vzz_axis": "towards a neighbouring As", "isotope": "75As", "quadrupole_coupling_size_MHz": 109, "highest_NQR_line_MHz": 57.2}}}, "structure": {"cell": {"a": 11.345, "b": 3.989, "c": 4.9, "beta": 110.98}, "sites": [["Ba", "2a", 0, 0, 0], ["Pt", "2a", 0.2381, 0, 0.5852], ["As", "2a", 0.6753, 0, 0.8018], ["As", "2a", 0.7944, 0, 0.3388]], "relaxed_in": "r²SCAN+rVV10", "starting_structure": "a calculated one from the Alexandria database"}, "ground_state": {"method": "r²SCAN+rVV10", "program": "dft", "energy_above_hull_meV_per_atom": 91, "magnetic_order": "none"}, "notes_on_the_results": {"notes": ["In 10²¹ V/m², Vzz comes out as +39.2 (asymmetry 0.37) at Pt. That isn't given as a value, since it's what is left of large parts that cancel, on which our codes have disagreed.", "By Löwdin's projections, As1's p orbital along the axis of Vzz holds 0.98 electrons, and the two across it 1.30 each on average; As2's p orbital along the axis of Vzz holds 1.00 electrons, and the two across it 1.29 each on average. These counts move charge from anions to cations, so they compare only between sites with like neighbours, and to about 0.03 electron. In our tests such counts followed large changes of a gradient, but not always those of about 10%.", "At Ba, a coarser mesh of k-points may change the gradient by up to a quarter, or by 0.04 × 10²¹ V/m² where it is small.", "The remaining notes are on the crystal's structure and ground state.", "Another structure of this formula, one from the Materials Project in space group Cmcm, lies 78 meV per atom below the crystal."]}, "run_times": {"this_property": ["r²SCAN+rVV10 single point with electric field gradients, 2 runs (4 atoms): 47 s (10,260 k-points) and 51 s (4,165 k-points) on 16 vCPUs.", "r²SCAN+rVV10 single point (4 atoms, 2,352 k-points): 33 s on 16 vCPUs (Intel Xeon).", "Together these used 35 vCPU-minutes."]}}